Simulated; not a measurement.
{"formula": "VFe6Ge", "space_group": "P4/mmm", "property": "magnetic ground state among collinear orders", "method": {"name": "r²SCAN", "program": "dft", "known_error": "On metals of V to Ni other than oxides and halides in our tests, it told rightly whether a magnet has a net moment or is an antiferromagnet in 82 of 96, made strong magnets' net moments 14% too large on average, and gave moments to 13 of 22 that have no magnetic order. Its competing phases and elements may have used any of our builds. Put on one zero, their energies agreed within 0.13 meV per atom in nine of ten, but about one magnetic run in fifty ended in another state."}, "notes": ["The moments are spins alone, and a site's is that within a sphere whose radius is about 0.4 of its atom's shortest bond.", "A label such as Fe1 counts that element's sites, in the structure's order.", "Moments that are too large can reverse the polarisation's sign, as they do in iron.", "r²SCAN puts the magnetic metals Cr, Fe and Co too low in energy beside many of their compounds, so one that has been made can seem unstable, most of all where that element is among its competing phases.", "In our tests r²SCAN made most magnetic metals' net moments too large, a few by over half. A weak moment can be several times too large, and even a large one may not be real."], "caution": "Some of these results are doubtful; see the notes after them.", "values": {"magnetic_order": "ferrimagnetic", "kind_of_order_is_decided_in_this_method": true, "net_moment_μB_per_formula_unit": 12.67, "magnetisation_T": 1.54, "site_moments_μB": {"V": -1.6, "Fe1": 2.79, "Fe2": 2.53, "Fe3": 2.49, "Ge": -0.07}, "spin_polarisation_at_fermi_level_percent": -54, "list_of_orders": [{"order": "the ground state's order (spins opposed in all of the Fe3–V pairs at 2.48 Å, none of the Fe2–Fe3 pairs at 2.48 Å and none of the Fe1–Fe3 pairs at 2.51 Å)", "energy_meV_per_magnetic_atom": 0}, {"order": "spins opposed in half of the Fe3–V pairs at 2.48 Å, half of the Fe2–Fe3 pairs at 2.48 Å and none of the Fe1–Fe3 pairs at 2.51 Å (0.5 μB on V)", "energy_meV_per_magnetic_atom": 131}, {"order": "spins opposed in all of the Fe3–V pairs at 2.48 Å, all of the Fe2–Fe3 pairs at 2.48 Å and none of the Fe1–Fe3 pairs at 2.51 Å", "energy_meV_per_magnetic_atom": 191}]}, "structure": {"cell": {"a": 4.087, "c": 5.755}, "sites": [["V", "1a", 0, 0, 0], ["Fe", "1b", 0, 0, 0.5], ["Fe", "1c", 0.5, 0.5, 0], ["Fe", "4i", 0, 0.5, 0.2465], ["Ge", "1d", 0.5, 0.5, 0.5]], "relaxed_in": "r²SCAN", "starting_structure": "a calculated one from the Open Quantum Materials Database"}, "ground_state": {"method": "r²SCAN", "program": "dft", "energy_above_hull_meV_per_atom": 48}, "notes_on_the_results": {"notes": ["By their coarse meshes of k-points, the list's energies can be several meV off.", "The polarisation is averaged over about 0.1 eV, and is negative since it favours the minority spin.", "Spins are opposed in all of the Fe3–V pairs at 2.49 Å and in none of the Fe1–Fe3 pairs at 2.51 Å.", "This is the lowest state found from 34 collinear starts. The list's distances and energies, per V or Fe atom, are from rougher runs with fewer k-points, on the structure relaxed from parallel spins. Some spins of a parallel start turned over by themselves, so there is no relaxed parallel state to compare with. The list leaves out further states, from +213 up."]}}